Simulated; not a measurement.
{"film": "amorphous In–Zn oxide (In:Zn = 1:2)", "defect": "a doubly ionised oxygen vacancy", "series": "Oxygen vacancies in whole cells of amorphous In–Ga–Zn oxides, from film to film", "method": "Plane-wave PAW DFT in our DFT code, at the one k-point (¼, ¼, ¼) and at the film's own fixed lattice. r²SCAN found the structures, with the middle of a smooth cutoff at 330 eV in the searches and then at 540 eV. HSE06, DD-PBE0 and HISS are single points at those structures, at 510 eV. DD-PBE0 has 1/ε∞ = 0.249 of exact exchange, by the film's calculated ε∞, and HISS is a double range-separated hybrid. An even number of electrons was relaxed without spin, and then tested for a lower magnetic state in r²SCAN, but not in the hybrids. \"HSE06, relaxed\" has each structure converged again in HSE06. The search alone was at the k-point (½, ½, ½). A site is named by the metals about its O in the perfect film. A vacancy's site is the O's place that is left over when all O are matched to those by the least movement. The vacancy was relaxed at every O, and again with each near O halfway into it. Further starts came from a learned potential, which relaxed nine hard shakes at every O, and annealed the 16 lowest sites for 16 ps at up to 900 K. The neutral vacancy was relaxed at every O and about the lowest ionised forms, with metals drawn together, but had no anneal of its own, which may raise the level. A neutral form counts only if it keeps its electrons, though one that gives them to the conduction band may lie lower. A minimum or a hop wasn't kept if its atoms that move over 0.5 Å (16 or more, for a neutral form) form a chain across the cell, and so join their own images. A glass can relax for good when it's disturbed. So at low or limiting minima the defect was undone and the film relaxed, and any gain of over 0.05 eV was added back there, and at each minimum that is nearer to that film than to the first. That test can miss a gain, so a low site may still owe some of its depth to one. It can also find a gain that a form hadn't taken, which puts that form too high. A vacancy's O was put back in its own place and in other holes, 24 of them for the lowest sites. A minimum's chain across the cell was counted from the first film. But once the search had ended, up to two refused minima of charge +2 were tested further, if they lay over 0.05 eV under the lowest and had no chain as counted from a film that had relaxed for good. Each was kept if it stayed that low after more tests for a gain, and also after allowing for its change against plain vacancies in a cell four times as large. A gain that those tests found was also added back at any kept minimum that is nearer to its film than to every earlier one. The table's energies are r²SCAN single points at 540 eV on the search's structures. An O's lowest minimum may also be one that the search for hops came upon, and the low sites were searched hardest. The cell's lowest were relaxed again at 540 eV. A linear fit of ours, of the hybrids' energies to interatomic distances, then picked any further minima of charge +2 that a hybrid might put under the lowest, and up to three of those were converged too. One was passed over if it lay in another relaxed film, or if its own or a neighbour's undoing showed a gain in r²SCAN, or by that fit one of over half its depth in a hybrid. No value is the fit's. A formation energy has the Fermi level at the same method's conduction edge, with the atoms at rest, counts O from ½O₂ and H from ½H₂, and has Kumagai and Oba's correction for a charge's images, as the mean over the cell's converged structures at that charge. The level is the Fermi level at which the lowest forms that were found at the two charges tie, wherever they lie in the cell. It's counted from that edge, so one in the gap is negative. Lengths, charges and harmonic wavenumbers are r²SCAN's. In, Ga and Zn count as bonded to O within 2.65, 2.35 and 2.5 Å, and to H within 2.45, 2.2 and 2.25. A bond to O is broken or made if it passes that by 0.15 Å on both sides.", "film's_making": "The film is modelled by 7 cubic, periodic and stoichiometric cells of 156 atoms, with no surface and no hydrogen of their own. A learned potential cooled each from a melt, at 10 K/ps from 1,900 to 700 K, at no pressure. 1 more of this film's cells was dropped for beginning to crystallise. r²SCAN relaxed the cells to zero pressure, though a cube keeps a shear stress of about 1 GPa, and aged them: it put a vacancy (neutral, and +2) or a proton at each O, or a hydride beside each metal atom, relaxed, undid that and relaxed again, and kept any form that was over 0.04 eV lower with no O–O or metal–metal bond. A wider search can still find lower ones. A sputtered or ALD film isn't made so, and its structure may differ.", "known_errors": "In six cells of different compositions, r²SCAN's search for the ionised vacancy went on with more starts at every O, about 65% more hops and a longer anneal at 1,000 K, which lowered the lowest site in two, by 0.05 and 0.15 eV (2 and 10% of the long-range barrier). None of those cells was of lowered density. A minimum that is nearer to several relaxed films than to the first takes the greatest of their gains, which may be too much. At the search's own sites every method takes r²SCAN's gain, which the lowest has in about a third of the cells. Some of a site's depth in a hybrid may be a gain of the film's that r²SCAN lacks. The remaining tests were of defects at single sites in such films. Forms in five compositions were relaxed again in cells eight times as large, in r²SCAN at the lower cutoff and with no new search. Some bare vacancies then gave their electrons to the band, and fell by 0.4 to 1.5 eV (30% of r²SCAN's gap or more), so the small cell can hold forms that a film wouldn't. They were all three neutral ones whose filled level lay within 0.3 eV of the conduction edge, three of 13 from there to 0.7, and seven of nine at +1 within 0.6, but none of 13 deeper forms. With electrons kept at the defect, 39 levels moved by 0.05 eV (root mean square; 4% of that gap), and 81 formation energies by 0.06, but 20 others, in which more than five atoms move over 0.5 Å, by 0.18 (15%). At the same structures, 16 r²SCAN levels differed in VASP by 0.04 eV, and 40 formation energies by 0.07 (root mean squares; 3 and 5% of the gap). From each method's conduction edge, 29 levels lay on average 0.57 eV higher in r²SCAN than in the RPA with G₀W₀'s edge, and 0.40 higher in HSE06 (19 and 14% of G₀W₀'s gap). DD-PBE0's and HISS's differed from the RPA's by 2 and 5% of it (root mean squares), though their gaps are 17% wider.", "lab_check": "We found no measured thermodynamic level or formation energy of this defect in an amorphous film, so those and their trends with composition are unchecked. In crystalline ZnO, each method makes the vacancy deep, with no stable +1 charge, as is observed. Its filled level's depth there was 32% (1.0 eV) less than its absorption peak's energy in HSE06, which misses our bar of 0.8 eV, and 9 to 11% less in DD-PBE0 and HISS. With no bar set, 53 neutral vacancies' filled levels in amorphous InGaZnO₄ were compared with the mean optical depths of states in two sorts of transistor, which were put down to vacancies only by comparison with DFT. On average HSE06's were 17 and 31% too shallow, DD-PBE0's 36 and 13% too deep, and HISS's within 15%. HSE06's gap of amorphous InGaZnO₄ is 21% under measured ones, and DD-PBE0's and HISS's are 8 to 9% over.", "cell": {"name": "cell 3", "atoms": "In24 Zn48 O84", "side_Å": 12.44, "film's_density_g/cm³": 6.17, "defects_per_cm³": "5e+20"}, "table_in_r²SCAN": {"columns": "the O that was taken out and its metals; after a plain relaxation, the O whose place is vacant, the furthest move of an atom in Å and the energy; and the energy of the lowest minimum that was found with the first O's place vacant. Energies are in eV, over the table's lowest.", "rows": ["72 In2Zn2 72 0.7 1.77 1.77", "73 In2Zn3 73 0.6 0.97 0.19", "74 InZn2 74 0.6 1.55 1.27", "75 In2Zn2 75 0.8 1.38 1.31", "76 In2Zn2 76 1.1 1.40 0.76", "77 InZn3 153 2.4 0.44 1.09", "78 In3Zn 78 0.6 1.68 1.68", "79 In3Zn 79 0.6 0.62 0.60", "80 Zn4 80 1.1 1.00 1.00", "81 Zn4 81 0.6 1.80 1.80", "82 InZn3 125 1.9 1.65 2.88", "83 In2Zn2 93 1.7 1.70 3.39", "84 InZn3 84 0.6 1.60 1.55", "85 In3Zn 85 0.6 2.86 2.86", "86 Zn4 86 1.1 1.95 1.61", "87 InZn3 87 0.6 2.41 2.41", "88 Zn5 88 0.6 1.28 1.28", "89 In2Zn2 89 1.0 2.01 2.01", "90 Zn4 90 1.0 2.32 1.79", "91 Zn4 91 1.1 2.45 2.45", "92 Zn4 92 0.9 1.86 1.36", "93 In4 93 0.6 1.53 1.40", "94 In3Zn 94 0.6 2.32 2.32", "95 In2Zn2 95 1.0 1.45 1.45", "96 In2Zn2 96 0.8 2.58 2.34", "97 In2Zn2 119 2.2 1.15 none", "98 InZn3 98 0.8 0.98 0.94", "99 In2Zn2 99 0.7 2.77 2.77", "100 In2Zn2 79 2.4 0.60 1.25", "101 InZn3 101 1.0 1.13 1.12", "102 InZn3 102 0.5 1.78 1.60", "103 InZn3 103 0.7 1.75 1.75", "104 In2Zn2 104 0.5 2.68 2.68", "105 InZn3 105 0.9 0.71 0.70", "106 Zn4 106 1.2 1.69 1.63", "107 In2Zn2 107 0.8 0.73 0.58", "108 In2Zn2 108 0.7 1.99 1.99", "109 In2Zn2 140 1.6 0.84 0.47", "110 In2Zn2 110 0.7 1.56 1.34", "111 In2Zn2 111 1.3 1.62 1.47", "112 In3Zn 112 0.6 1.30 1.30", "113 InZn3 113 0.3 2.51 2.51", "114 In2Zn2 124 2.0 0.91 1.41", "115 Zn5 115 0.6 1.12 1.00", "116 In2Zn2 116 1.1 1.79 1.79", "117 InZn3 117 0.6 1.73 1.60", "118 Zn4 118 0.7 1.99 1.98", "119 In2Zn2 119 1.6 0.42 0.40", "120 InZn3 120 0.7 0.66 0.66", "121 InZn3 121 0.6 1.34 1.27", "122 In2Zn2 122 1.5 1.94 1.83", "123 In2Zn2 123 0.7 0.77 0.77", "124 InZn3 124 0.6 0.64 0.00", "125 In2Zn2 125 0.5 1.56 1.56", "126 In4 126 0.7 1.12 0.68", "127 In2Zn3 127 0.8 0.87 0.78", "128 In2Zn2 154 2.4 1.60 none", "129 In2Zn2 73 1.6 1.30 1.82", "130 In3Zn 130 0.6 1.48 1.48", "131 InZn3 131 0.9 1.28 1.21", "132 InZn3 132 1.1 0.53 0.11", "133 In2Zn2 133 0.7 1.98 1.91", "134 In3Zn 120 3.1 0.66 2.72", "135 In4 135 0.4 2.27 2.27", "136 In2Zn2 136 0.7 1.64 1.40", "137 Zn4 137 0.7 2.61 2.61", "138 In2Zn2 138 1.0 1.59 1.59", "139 In2Zn 79 3.0 0.60 1.90", "140 In2Zn2 140 1.3 0.84 0.43", "141 In2Zn2 141 0.8 1.71 1.71", "142 In3 142 0.5 1.51 1.07", "143 In2Zn2 124 1.7 0.91 0.80", "144 InZn3 144 0.5 1.83 1.66", "145 In2Zn2 145 0.7 1.80 0.42", "146 In3Zn 146 0.5 2.16 2.02", "147 In2Zn2 119 1.8 0.42 1.06", "148 In2Zn2 148 1.3 0.23 0.17", "149 InZn3 73 1.6 0.81 0.56", "150 InZn4 150 0.8 1.27 1.27", "151 Zn4 151 1.0 0.53 0.48", "152 InZn3 152 0.5 2.27 2.17", "153 In2Zn2 153 1.1 0.44 0.00", "154 In2Zn2 154 1.0 1.60 1.60", "155 Zn4 155 0.6 1.92 1.19"], "after_a_plain_relaxation": {"mean_eV": 1.46, "standard_deviation_eV": 0.63, "mean_by_metals_eV": {"InZn3": "1.37 at 19 sites", "In2Zn2": "1.42 at 35 sites", "In3Zn": "1.63 at 8 sites", "In4": "1.64 at 3 sites", "Zn4": "1.83 at 11 sites"}}}, "cell's_gap_eV": {"r²SCAN": 0.9, "HSE06": 1.99, "DD-PBE0": 2.67, "HISS": 2.89, "HSE06, relaxed": 2.07}, "lowest_at_charge_+2": [{"site": "O 153 (In2Zn2)", "its_metals_in_the_perfect_film_(and_how_many_O_each_has)": "Zn at 2.03 Å (4 O), Zn at 2.04 Å (4 O), In at 2.16 Å (6 O), In at 2.26 Å (6 O)", "film's_change": {"furthest_move": "O by 1.39 Å", "move_over_0.5_Å": "10 O, 10 Zn and 2 In", "bonds_broken": "3 In–O and 12 Zn–O", "bonds_made": "3 In–O and 11 Zn–O"}, "atoms_within_3.5_Å_xyz": "O -0.91 -1.70 -0.33; In 1.10 -1.80 0.23; In -2.23 -0.46 0.90; Zn -1.19 -0.90 -1.97; O 1.59 -0.93 -1.68; O -1.48 1.53 1.33; O 2.10 -0.40 1.43; O -2.33 0.52 -1.14; Zn 2.13 1.54 1.00; O 1.68 2.34 -0.66; Zn -1.80 2.32 -0.61; Zn 2.15 0.94 -1.88; O 0.22 -2.85 1.90; Zn -0.45 1.85 2.93", "formation_energy_eV": {"r²SCAN": 1.32, "HSE06": 1.35, "DD-PBE0": 1.96, "HISS": 2.2, "HSE06, relaxed": 1.39}}, {"site": "O 124 (InZn3)", "its_metals_in_the_perfect_film_(and_how_many_O_each_has)": "Zn at 1.91 Å (4 O), Zn at 2.00 Å (5 O), In at 2.11 Å (6 O), Zn at 2.40 Å (5 O)", "film's_change": {"furthest_move": "O by 1.39 Å", "move_over_0.5_Å": "6 O, 7 Zn and 1 In", "bonds_broken": "5 In–O and 7 Zn–O", "bonds_made": "2 In–O and 9 Zn–O"}, "atoms_within_3.5_Å_xyz": "O -1.48 -0.46 -1.13; Zn 1.18 -1.33 -1.06; O 0.95 -1.67 1.06; In 0.34 2.13 0.43; Zn -2.40 0.41 0.28; Zn -0.01 -0.77 2.51; O 0.00 1.36 2.40; O -2.05 -0.36 2.04; O 0.67 2.31 -1.70; O 2.40 1.66 0.58; O -1.70 2.48 -0.03; O 0.23 -3.01 -1.40; O 1.45 -0.74 -2.94; O 3.12 -1.32 -0.64", "formation_energy_eV": {"r²SCAN": 1.32, "HSE06": 1.42, "DD-PBE0": 2.04, "HISS": 2.51, "HSE06, relaxed": 1.46}}, {"site": "O 124 (InZn3)", "its_metals_in_the_perfect_film_(and_how_many_O_each_has)": "Zn at 1.91 Å (4 O), Zn at 2.00 Å (5 O), In at 2.11 Å (6 O), Zn at 2.40 Å (5 O)", "film's_change": {"furthest_move": "Zn by 1.25 Å", "move_over_0.5_Å": "6 Zn, 6 O and 1 In", "bonds_broken": "4 In–O and 6 Zn–O", "bonds_made": "2 In–O and 8 Zn–O"}, "atoms_within_3.5_Å_xyz": "O -1.50 -0.48 -1.12; Zn 1.18 -1.34 -1.05; O 0.98 -1.66 1.05; In 0.29 2.15 0.47; Zn -2.42 0.39 0.29; Zn 0.00 -0.77 2.50; O 0.00 1.36 2.43; O 0.66 2.28 -1.67; O -2.05 -0.36 2.04; O 2.34 1.70 0.62; O -1.73 2.48 -0.01; O 0.25 -3.02 -1.39; O 1.45 -0.75 -2.92; O 3.15 -1.29 -0.65; Zn 0.82 1.05 -3.23", "formation_energy_eV": {"r²SCAN": 1.35, "HSE06": 1.44, "DD-PBE0": 2.06, "HISS": 2.48, "HSE06, relaxed": 1.47}}], "lowest_at_charge_0,_from_204_starts": [{"site": "O 148 (In2Zn2)", "trapped_electrons": {"of_the_highest_filled_level": "In with 4 O has 18% (and gains 0.64 e), In with 4 O has 12% (and gains 0.43 e)", "closest_of_those_metals": "In–In at 2.67 Å, against 3.07 in the perfect film"}, "film's_change": {"furthest_move": "O by 2.49 Å", "move_over_0.5_Å": "9 O, 2 In and 8 Zn", "bonds_broken": "5 In–O and 10 Zn–O", "bonds_made": "4 In–O and 8 Zn–O"}, "atoms_within_3.5_Å_xyz": "O -0.23 1.29 0.64; Zn -1.37 1.18 -0.90; O 0.15 -2.07 0.38; Zn 0.82 -1.56 -1.36; In 1.58 0.80 1.42; O -2.20 -0.65 -1.31; In -2.06 -1.68 0.56; O 1.28 -0.36 -2.73; O -2.53 -0.02 1.80; O 0.45 -0.16 3.14; O 2.66 1.72 -0.25; Zn 2.54 0.80 -1.89; In -1.76 2.00 1.96; O -1.16 1.84 -2.66; Zn 2.04 -2.56 1.06", "formation_energy_eV": {"r²SCAN": 2.4, "HSE06": 1.96, "DD-PBE0": 1.97, "HISS": 1.99, "HSE06, relaxed": 1.96}}, {"site": "O 142 (In3)", "trapped_electrons": {"of_the_highest_filled_level": "In with 3 O has 14% (and gains 0.73 e), In with 4 O has 9% (and gains 0.42 e)", "closest_of_those_metals": "In–In at 2.71 Å, against 3.07 in the perfect film"}, "film's_change": {"furthest_move": "O by 1.55 Å", "move_over_0.5_Å": "2 O and 1 Zn", "bonds_broken": "2 In–O and 2 Zn–O", "bonds_made": "1 In–O and 1 Zn–O"}, "atoms_within_3.5_Å_xyz": "In 1.30 0.39 1.45; O 0.81 0.43 -1.84; In -1.37 -0.10 1.54; In -1.33 0.08 -1.72; O -1.92 -1.24 -0.16; O -2.13 1.52 0.45; O 0.97 -2.50 -0.93; O 2.80 1.02 0.16; Zn -0.85 -2.85 -0.28; O 0.15 3.13 0.31; In 1.81 2.27 -1.25; In 1.33 -1.43 -2.83; O 2.38 -1.40 2.10; O -0.47 -3.05 1.62", "formation_energy_eV": {"r²SCAN": 2.78, "HSE06": 2.41, "DD-PBE0": 2.42, "HISS": 2.7, "HSE06, relaxed": 2.41}}], "level_(+2/0)_from_the_conduction_edge_eV": {"r²SCAN": 0.54, "HSE06": 0.3, "DD-PBE0": 0.0, "HISS": -0.11, "HSE06, relaxed": 0.29}, "methods_agree_on_its_sign": false, "notes": ["The defect was undone at 37 minima of charge +2, and gains of up to 0.51 eV were added back at 7 of all 471."], "run_times": ["rough r²SCAN relaxations of a search, in our DFT code, 106 runs (155 atoms): 67 to 2,272 s each on 4 vCPUs (AMD EPYC, Intel Xeon).", "relaxations with a learned potential, and not DFT, 2 runs (155 atoms): 58 to 60 s each on one shared H100.", "anneals by molecular dynamics, and relaxations with a learned potential, and not DFT, 2 runs (155 atoms): 382 to 430 s each on one shared H100.", "r²SCAN single points at the search's sites, with the search for lower states, in our DFT code, 6 runs (155 atoms): 45 to 116 s each on one H100.", "r²SCAN relaxation and single point, in our DFT code, 10 runs (155 to 156 atoms): 125 to 336 s each on 8 vCPUs (AMD EPYC, Intel Xeon).", "single points in HSE06, DD-PBE0, HISS, with the search for lower states, in our DFT code, 15 runs (155 atoms): 36 to 64 s each on one H100.", "HSE06 relaxation and single point, in our DFT code, 9 runs (155 atoms): 20 to 35 s each on one H100.", "single points in HSE06, DD-PBE0, HISS, with the search for lower states, in our DFT code (156 atoms): 35 s on one H200.", "HSE06 relaxation and single point, in our DFT code (156 atoms): 18 s on one H200.", "rough r²SCAN relaxations of a search, in our DFT code (156 atoms): 36 s on 8 vCPUs (AMD EPYC).", "single points in r²SCAN, HSE06, DD-PBE0, HISS, with the search for lower states, in our DFT code (156 atoms): 93 s on one H200.", "single points in HSE06, with the search for lower states, in our DFT code (156 atoms): 37 s on one H200.", "the whole cell's rough r²SCAN force constants, by finite differences, in our DFT code, 13 runs (155 atoms): 104 to 153 s each on one H100.", "r²SCAN saddle search and single point, in our DFT code, 6 runs (155 atoms): 160 to 291 s each on 8 vCPUs (AMD EPYC, Intel Xeon).", "HSE06 saddle search and single point, in our DFT code, 6 runs (155 atoms): 24 to 47 s each on one H100.", "the molecule O₂ in each method, in our DFT code (2 atoms): 65 s on one H200."]}